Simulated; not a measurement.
{"formula": "Sn2AsS", "space_group": "R-3m", "property": "electric field gradients and quadrupole couplings", "method": {"name": "r²SCAN", "program": "dft", "known_error": "In our tests on 74 crystals, 83 quadrupole couplings of various elements lay typically 10% from the measured ones, and within 25% four times in five, though small ones can be far off."}, "notes": ["The gradients are for atoms at rest. Vzz is the tensor's principal value of largest size. A coupling is the size of eQVzz/h, for the isotope's tabulated quadrupole moment Q (Stone, IAEA, INDC(NDS)-0833, 2021).", "Spin–orbit coupling is left out, which can move the gradients at and beside Sn. In our tests it moved some heavy elements' by next to nothing, and Bi's in Bi₂Se₃ by over half."], "caution": "Some of these results are doubtful; see the notes after them.", "structure": {"cell": {"a": 4.082, "c": 19.857}, "sites": [["Sn", "6c", 0, 0, 0.2517], ["As", "3a", 0, 0, 0], ["S", "3b", 0, 0, 0.5]], "relaxed_in": "r²SCAN", "starting_structure": "a calculated one from the Alexandria database"}, "values": {"sites": {"Sn": {"Vzz_1e21_V_per_m2": 1.45, "asymmetry": 0.0}, "As": {"Vzz_1e21_V_per_m2": 2.58, "asymmetry": 0.0, "Vzz_axis": "along c", "isotope": "75As", "quadrupole_coupling_size_MHz": 19.4, "highest_NQR_line_MHz": 9.72}, "S": {"Vzz_1e21_V_per_m2": -1.37, "asymmetry": 0.0, "isotope": "33S", "quadrupole_coupling_size_MHz": 2.29, "highest_NQR_line_MHz": 1.15}}}, "ground_state": {"method": "r²SCAN", "program": "dft", "energy_above_hull_meV_per_atom": 106, "magnetic_order": "none"}, "notes_on_the_results": {"notes": ["At As, a coarser mesh of k-points changes the gradient by 12%.", "By Löwdin's projections, As's p orbital along the axis of Vzz holds 1.22 electrons, and the two across it 1.24 each on average. These counts move charge from anions to cations, so they compare only between sites with like neighbours, and to about 0.03 electron. In our tests an imbalance of under 0.2 electron followed the gradient poorly.", "At Sn and S, a coarser mesh of k-points may change the gradient by up to a quarter, or by 0.04 × 10²¹ V/m² where it is small."]}, "run_times": {"this_property": ["r²SCAN single point with electric field gradients (4 atoms, 10,976 k-points): 25 s on 16 vCPUs (Intel Xeon).", "r²SCAN single point with electric field gradients (4 atoms, 4,000 k-points): 27 s on 4 vCPUs (Intel Xeon).", "r²SCAN single point (4 atoms, 2,048 k-points): 23 s on 4 vCPUs (Intel Xeon).", "Together these used 10 vCPU-minutes."]}}